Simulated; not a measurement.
{"formula": "Si2(CN2)N2", "space_group": "Aea2", "property": "point defect", "of": {"defect": "Zr on C's site"}, "method": {"name": "HSE06 supercell at one k-point, with the atoms relaxed from where r²SCAN left them after a search in PBEsol, and corrected for its size, with r²SCAN's changes of energy in a larger supercell of 168 atoms", "program": "VASP 6.6.1, with our DFT code for the band gap and the permittivities, and pydefect 0.10.1 for the correction", "known_error": "Twelve levels of V to Ni in five semiconductors, none an oxide or halide, lay 0.2 eV too near the valence band on average and up to 0.75; those tests had no larger supercell, no relaxation in the hybrid and no 4d or 5d guest. This method failed a later check on impurities of many sorts, though it would have passed without the cases in Ge. It missed 11 of 52 measured levels, and we allowed at most a fifth. With each missed one put at a band edge, it was off by 17% of the gap on average, and a guess of mid-gap by 24%. That leaves out 54 more, which it hadn't settled or hadn't been run for. Of the 33 in hosts other than Ge it missed 2, and was off by 9%, against that guess's 24%."}, "notes": ["Charges from +4 to −4 were calculated, in a supercell of 84 atoms whose images lie 10.9 Å apart. There, at one mean-value k-point, away from Γ, VASP relaxed 38 defect structures with PBEsol, and then, with r²SCAN, the best at each charge that the defect held. A relaxation stops, often at its first step in the second functional, once it is predicted to gain under 4 meV more in the first or 8 meV in the second, and that gain is counted. One that runs out of steps may have up to 50 meV left. The size correction (after Kumagai and Oba) uses a static permittivity of 4.9 to 8.8 by axis.", "Where Zr has a partly filled d or f shell, its levels are less sure, since its starting structures and spins come from semilocal functionals, and a hybrid too can misplace such a shell.", "Each charge's spin was chosen at a k-point that splits degenerate levels, and in PBEsol unless another came close there, so a higher one may be the true one. An electron that might trap itself beside it wasn't sought. This Zr has no valence electron left to give once the defect's charge is 0, so at +2 the further holes are on the host's atoms. Only the nearest neighbours are listed, so longer bonds may be left out.", "The remaining notes are on the crystal's structure and ground state.", "The gap in r²SCAN is typically 20 to 30% too narrow, by our tests."], "caution": "Some of these results are doubtful; see the notes after them.", "values": {"host_band_gap_eV": 5.79, "stable_charges": null, "transition_levels": [{"charges": "+2/+1", "above_valence_band_eV": 0.54, "below_conduction_band_eV": 5.26}, {"charges": "+1/0", "above_valence_band_eV": 1.8, "below_conduction_band_eV": 3.99}, {"charges": "0/-1", "above_valence_band_eV": null, "below_conduction_band_eV": null}, {"charges": "-1/-2", "above_valence_band_eV": null, "below_conduction_band_eV": null}, {"charges": "-2/-3", "above_valence_band_eV": null, "below_conduction_band_eV": null}, {"charges": "-3/-4", "above_valence_band_eV": null, "below_conduction_band_eV": null}], "capture_of_a_carrier": {"charge_before": 1, "captures": "electron", "zero_phonon_line_eV": 3.99, "relaxation_energy_eV": 1.17, "mean_phonon_energy_meV": null, "huang_rhys_factor": null, "classical_barrier_to_nonradiative_capture_eV": null, "emission_peak_if_radiative_eV": 2.82, "emission_width_at_300_K_eV": 0.73}}, "structure": {"cell": {"a": 5.469, "b": 13.925, "c": 4.85}, "sites": [["Si", "8b", 0.0971, 0.2023, 0], ["C", "4a", 0, 0, 0.0489], ["N", "8b", 0.0286, 0.0856, 0.0551], ["N", "8b", 0.1257, 0.2281, 0.6543]], "relaxed_in": "r²SCAN", "starting_structure": "a calculated one from the Materials Project"}, "ground_state": {"method": "r²SCAN", "program": "our DFT code", "energy_above_hull_meV_per_atom": 85, "magnetic_order": "none"}, "notes_on_the_results": {"notes": ["VASP then relaxed the perfect cell and eight of the defect's structures in HSE06, on the same lattice. The perfect cell's atoms moved by up to 0.02 Å, which gained 0.03 eV, and the defect's structures were given the same moves beforehand. The valence-band top is the perfect cell's highest level, moved by r²SCAN's step from its k-point to the true top. The gap of 5.79 eV is HSE06's by our DFT code on r²SCAN's structure, plus the 0.02 eV by which relaxing widened it at the cell's k-point.", "The study in r²SCAN has these doubts. At a charge of −1, but for the move of the conduction-band bottom to HSE06's, electrons are bound hardly more deeply than in the perfect crystal, if at all, and may lie on the host. So that charge isn't counted. Whether a charge more negative than 0 is stable isn't known, since that turns on an energy that this method can't give. The hybrid started only from its structures, so a level beside a charge of −1 isn't settled here either.", "With r²SCAN, VASP also relaxed the states that are stable or nearly so in a larger supercell, of 168 atoms whose images lie 13.9 Å apart, and corrected them likewise. That changed their energies by +0.06 eV at +2, −0.13 eV at +1, −0.08 eV at 0, −0.12 eV at −1, +0.04 eV at −2, −0.21 eV at −3 and −0.20 eV at −4. HSE06 wasn't run in that cell, and its energies at those charges are given the same changes. A still larger cell might move a level by up to as much again, either way.", "As the Fermi level rises through the gap, the defect's charge seems to go from +2 to +1, then 0, then −1, then −2, then −3, then −4. (+2/+1) lies 0.54 eV above the valence-band top and 5.26 eV below the conduction-band bottom. (+1/0) lies 1.80 eV above the valence-band top and 3.99 eV below the conduction-band bottom. (0/−1) isn't settled, and came out 4.28 eV above the valence-band top and 1.51 eV below the conduction-band bottom. (−1/−2) isn't settled, and came out 4.53 eV above the valence-band top and 1.26 eV below the conduction-band bottom. (−2/−3) isn't settled, and came out 5.12 eV above the valence-band top and 0.68 eV below the conduction-band bottom. (−3/−4) isn't settled, and came out 5.41 eV above the valence-band top and 0.38 eV below the conduction-band bottom.", "Counting from the valence-band top, the study from r²SCAN's energies, in HSE06's gap of 5.77 eV on r²SCAN's structure, has (+2/+1) at 0.43 eV; (+1/0) at 1.90 eV; (0/−1) at 4.21 eV; (−1/−2) at 4.54 eV; (−2/−3) at 5.15 eV; (−3/−4) at 5.41 eV. Not all of that study's levels are settled.", "At a charge of 0, it has 2 N at 1.87 Å, where C had 2 N at 1.20 Å, and lies 1.2 Å off the site. At a charge of −1, with one unpaired electron and 60% of the atoms' spin on one C and one N, it has 2 N at 1.90 Å, where C had 2 N at 1.20 Å, and lies 1.2 Å off the site. At a charge of +1, with one unpaired electron and 66% of the atoms' spin on one N, it has 2 N at 1.83 to 2.02 Å, where C had 2 N at 1.20 Å, and lies 1.7 Å off the site. At a charge of −2, it has 2 N at 1.88 to 1.90 Å, where C had 2 N at 1.20 Å, and lies 1.5 Å off the site. At a charge of +2, it has 2 N at 1.83 to 2.16 Å, where C had 2 N at 1.20 Å, and lies 1.9 Å off the site, and one N atom has moved 1.4 Å off its site, and two N have formed a bond of 1.58 Å.", "The defect's own relaxation in HSE06 gained 0.16 eV at +3, 0.03 eV at +2, 0.04 eV at +1, 0.04 eV at 0, 0.04 eV at −1, 0.03 eV at −2, 0.18 eV at −3 and 0.03 eV at −4.", "At a charge of +1 the defect can capture an electron from the conduction-band bottom, which frees 3.99 eV. The atoms then rearrange, by 20.7 amu^½ Å in mass-weighted distance, and give 1.17 eV to phonons, so the emission peaks at 2.82 eV. Of that relaxation, 0.26 eV is the correction for the cell's size, mostly for the ions' polarisation beyond it. The motion and its forces are only those within the cell. An atom moves by 1.5 Å or more, so that distance is too long if a like site lies nearer. By the forces that set off that motion, the phonons' mean energy is 72 meV, and so the Huang–Rhys factor is 16. That makes the band 0.68 eV wide at half its height in the cold, and 0.73 eV at 300 K. The two states' parabolas cross 1.7 eV up, which is the classical barrier to capture without light. Any error in HSE06's gap passes into these energies. One pair of parabolas doesn't describe so long a move, so the phonons' energy, the Huang–Rhys factor and the barrier can't be trusted. This isn't the light of a transition within Zr's own d or f shells, which wasn't calculated. In our one test, HSE06 put the emission of C in GaN 0.6 eV too low.", "In the study in r²SCAN, the last hole at a charge of +2 is bound hardly more deeply, if at all, than one that traps itself in the perfect crystal, which gains 0.30 eV with its self-interaction avoided. So it may belong or pass to the host, and that charge may not be stable. HSE06 often makes so wide a gap too narrow, by a few tenths of an eV or, in the widest, by over 2 eV, so levels may lie further from one edge or both than is given, and one just inside the true gap may be missed.", "This defect has no settled list of stable charges in HSE06 or DD-RSH-CAM, so the functionals aren't compared on those, or on whether it has donor or acceptor levels. Of the levels that can be compared, (+2/+1) differs most: r²SCAN, HSE06 and DD-RSH-CAM put it 7%, 9% and 16% of the way up their gaps, and differ by 9% of the gap. Levels that aren't settled in HSE06 or DD-RSH-CAM are left out of this comparison, and the functionals may differ more on those. These results aren't independent: each hybrid starts from r²SCAN's structures and spins and tries no other charge, and r²SCAN takes HSE06's band edges.", "Across a series of dopants on C's site in this crystal, r²SCAN, HSE06 and DD-RSH-CAM only partly agree on the trend of the levels that all three give as values. Among 9 dopants, 21 pairs of those levels have the same charges and lie at least 5% of the gap apart in some functional, and all three put 16 of these pairs in the same order. That leaves out any level that one of them doesn't settle, on which they may agree less. On whether a dopant can turn positive, negative, both or neither anywhere in the gap, they agree for 4 of the 6 whose stable charges all three give."]}, "run_times": {"this_property": ["Our DFT code, r²SCAN single point (14 atoms, 75 k-points): 8 s on 4 vCPUs (AMD EPYC).", "Our DFT code, HSE06 single point with band energies (14 atoms, 36 k-points, bands at 5 k-points): 26 s on 16 vCPUs (AMD EPYC).", "Our DFT code, r²SCAN single point with band energies (14 atoms, 144 k-points, bands at 4 k-points): 12 s on 4 vCPUs (AMD EPYC).", "Our DFT code, r²SCAN DFPT Γ-point phonons, permittivity and Born charges with their ground state (14 atoms, 75 k-points, further k-points of its own for the field's response): 12 s on 16 vCPUs (AMD EPYC).", "pydefect, finite-size charge corrections, 56 runs: 2 to 4 s each on 4 vCPUs, summing to 2.3 min.", "Its runs, timed or not, include those on the perfect crystal, and the semilocal search for the defect's structures."]}}